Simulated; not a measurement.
{"formula": "Mn5Si4O14", "space_group": "P-1", "property": "Bader charges", "method": {"name": "r²SCAN+U (U = 1.7 eV on Mn), with Bader's analysis of the density", "program": "our DFT code", "known_error": "In our tests on over 100 crystals, our DFT code's and VASP's mean charges of an element differed by 0.01 e in the median, and by about 0.3 e at most, in perchlorates, where our DFT code's match a calculation with all the electrons."}, "notes": ["Sites are numbered by element in the order of the structure's list, and are given only where an element's atoms differ by 0.05 e or more.", "A Bader charge is not an oxidation state: in a salt it's usually smaller, and in an alloy it also counts how the atoms share the space.", "Our own script averages the atoms' charges, and gives any maximum of the density on a bond between two like atoms of a non-metal or metalloid to those atoms.", "Electrons between the atoms, as in an electride, count as an atom's unless the density has a maximum there.", "The remaining notes are on the crystal's structure and ground state.", "r²SCAN+U can choose the wrong magnetic order, or give one to a crystal that really has none."], "caution": "The crystal's structure or ground state is in some doubt; see the notes after the results.", "values": {"mean_charges_e": {"Mn": 1.68, "Si": 3.32, "O": -1.55}, "charges_of_unlike_sites_e": {"Mn1": 1.84, "Mn2": 1.72, "Mn3": 1.57, "O1": -1.5, "O2": -1.54, "O3": -1.51, "O4": -1.48, "O5": -1.55, "O6": -1.58, "O7": -1.69}, "mean_basin_volumes_Å3": {"Mn": 10.8, "Si": 2.8, "O": 15.6}}, "structure": {"cell": {"a": 5.659, "b": 7.583, "c": 8.034, "alpha": 64.32, "beta": 85.19, "gamma": 70.54}, "sites": [["Mn", "1a", 0, 0, 0], ["Mn", "2i", 0.0925, 0.5647, 0.7914], ["Mn", "2i", 0.3441, 0.5664, 0.2969], ["Si", "2i", 0.2464, 0.2295, 0.6246], ["Si", "2i", 0.5058, 0.7838, 0.8553], ["O", "2i", 0.0102, 0.1904, 0.7517], ["O", "2i", 0.1672, 0.3256, 0.4071], ["O", "2i", 0.1993, 0.3338, 0.0589], ["O", "2i", 0.3264, 0.8166, 0.0193], ["O", "2i", 0.3223, 0.4098, 0.6447], ["O", "2i", 0.3999, 0.6549, 0.7827], ["O", "2i", 0.4814, 0.0153, 0.6952]], "relaxed_in": "r²SCAN+U (U = 1.7 eV on Mn)", "starting_structure": "a calculated one from the Materials Project"}, "ground_state": {"method": "r²SCAN+U", "program": "our DFT code", "energy_above_hull_meV_per_atom": 64, "magnetic_order": "antiferromagnetic", "kind_of_order_is_decided_in_this_method": false}, "notes_on_the_results": {"notes": ["The basins leave out 3% of the cell, where the density is under 0.001 electrons per bohr³.", "The remaining notes are on the crystal's structure and ground state.", "The crystal's relaxation moved far from the starting structure.", "The magnetic order is undecided, since the lowest states are too close to rank with confidence.", "The crystal comes out as a metal with its U, which suits insulators: a U favours moments, and an order of charges or orbitals that would open a gap can be missed."]}, "run_times": {"this_property": ["Our DFT code, r²SCAN+U single point with Bader charges (46 atoms, 168 k-points, spin-polarised): 3.5 min on 32 vCPUs (Intel Xeon)."]}}